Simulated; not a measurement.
{"material": "amorphous SiO₂/largely crystalline HfO₂ with an oxide layer of 50% Ac and 50% Sn", "family": "dipole layers between amorphous silica and largely crystalline hafnia", "design": {"dopant": "Ac", "codopant": "Sn", "share": 50}, "added_cations_1e14_per_cm2": {"Ac": 3.63, "Sn": 3.63}, "method": "Learned potentials made this structure. NEP89 quenched the two films, and PET-MAD relaxed them, and then, with every mass set to 25 u, melted the middle of the stack at 5000 K, held it at 3200 K for 4.5 ps, cooled it to 1400 K in 9 ps and then to 100 K, and relaxed it. r²SCAN at 500 eV (PAW, Γ point, dipole correction) then relaxed it for up to 12 steps, towards 0.12 eV/Å. Atoms tagged 0 stayed where the potentials put them, and those tagged 2 moved as one body. The undoped stacks' and crystalline oxides' values were calculated beforehand in the DFT code, with the same PAW files. A threshold shift is the vacuum step of a blank, which is the same stack with a layer of HfO₂, less this stack's.", "check_against_measurements": "This method missed its check: for six elements, differences between mean shifts were 0.32 V off, where 0.25 was allowed and predicting no change gives 0.44. That supports a large change's direction, and not its size. The other quantities are unchecked. No measured shift was compared for Ac. No measured shift was compared for Sn.", "limits": "There is no silicon channel, gate metal or fixed charge, and the layer was put at the interface by hand. The potentials have no explicit long-range electrostatics. PET-MAD's energies favour large dipoles more than r²SCAN's do, so it probably exaggerates differences between layers. The slab's free faces can set its gap. The melt's height is fixed by an assumed volume for each oxide, which the added thickness mostly repeats.", "note": "This is one small glass. Its step scatters from glass to glass by 0.6 to 1.2 V, depending on the layer, so only the mean of many is a prediction. A state's shares are as the DFT code divides it among the atoms, and another division would give other shares.", "zero_of_the_shifts": "The blank only adds HfO₂ to HfO₂, which should shift nothing, yet its vacuum step lies 0.26 ± 0.05 V from that of the stack with no layer, for an unknown cause. So the zero of these shifts is unsure by about that much, and those from the blank were mostly more negative than the measured ones.", "threshold_shift_of_all_cells_V": {"mean": -0.503, "standard_error": 0.077, "cells": 111, "mean_from_the_stack_with_no_layer": -0.244}, "r2SCAN": {"vacuum_step_hafnia_less_silica_eV": -1.022, "slab_gap_eV": 2.9, "highest_filled_state_shares": {"O": 0.94, "Si": 0.0, "Hf": 0.03, "Sn": 0.0, "Ac": 0.01}, "lowest_empty_state_shares": {"O": 0.58, "Si": 0.06, "Hf": 0.0, "Sn": 0.35, "Ac": 0.01}, "threshold_shift_V": -0.836, "largest_force_left_eV_per_angstrom": 0.097, "dopants": {"Ac": {"effective_coordination_number": 6.3, "oxygen_bond_angstrom": 2.56, "share_of_its_oxygens_on_Si": 0.17, "share_of_its_oxygens_on_Hf": 0.67}, "Sn": {"effective_coordination_number": 4.3, "oxygen_bond_angstrom": 1.988, "share_of_its_oxygens_on_Si": 0.38, "share_of_its_oxygens_on_Hf": 0.44}}, "Si_O_Si_bridges": 43, "oxygens_on_one_Si": 10, "O_O_bonds": 0}, "structure_from_the_learned_potentials": {"cell_angstrom": [10.5, 10.5, 30.0], "elements": "O O Si O Si O O O O O Si Si O O O O O O O Si O O Si O O O O O Si O O O O Si O Si O Si O O Si O O O Si O O O Si O Si Si Si Si Si O O O O O O O O O Si Si Si Si O Si O Si Hf O O O Hf Hf O O O O O O Hf Hf O O O O O O O O O O O O O O O Hf Hf O O Hf Hf O O Hf Hf O O O Hf O O Hf Hf Hf O Hf O O O O O Hf O O Hf Hf O Hf O O O O Hf Hf O O Hf Hf O Sn O O O O O Ac Sn Sn O Sn Ac Ac O O O O O O O Ac", "tags": "0001001101111000001110110011010100000101011001001011111111001111100000001122122121212221211112212222221121111222212211221121211222112111121211121111111111111111111111", "positions_angstrom": [[3.497, 2.172, 6.493], [4.709, 10.22, 8.82], [0.591, 2.062, 8.855], [7.524, 2.66, 9.591], [2.102, 1.363, 6.503], [1.678, 7.81, 5.395], [0.721, 2.421, 10.443], [4.569, 4.972, 13.393], [9.574, 1.588, 8.511], [8.683, 0.696, 10.802], [6.814, 4.047, 10.001], [7.829, 6.372, 11.78], [5.531, 3.89, 11.001], [1.025, 2.388, 5.838], [9.637, 4.157, 6.586], [4.038, 8.484, 6.047], [7.383, 0.137, 8.462], [5.687, 0.768, 6.653], [0.782, 4.947, 12.957], [4.314, 4.573, 11.844], [0.03, 5.763, 10.275], [10.448, 8.305, 9.128], [4.659, 1.005, 9.783], [7.796, 4.958, 10.935], [1.365, 6.654, 7.776], [8.922, 6.267, 8.207], [8.509, 7.381, 10.677], [2.321, 7.775, 10.069], [2.509, 8.99, 6.153], [9.863, 0.418, 13.047], [2.26, 10.498, 5.628], [3.322, 1.117, 10.659], [4.19, 7.248, 8.424], [8.236, 1.189, 9.33], [9.948, 6.637, 5.86], [6.011, 10.142, 7.794], [7.526, 5.428, 6.166], [3.864, 7.236, 10.022], [5.747, 3.474, 6.568], [6.074, 9.584, 12.735], [4.978, 2.168, 7.108], [4.828, 8.256, 10.802], [8.731, 6.081, 13.074], [4.911, 2.234, 8.751], [9.001, 5.64, 6.715], [7.329, 1.344, 12.974], [5.216, 6.1, 6.528], [1.629, 1.094, 8.052], [3.242, 1.792, 12.143], [0.963, 3.523, 8.215], [4.431, 5.364, 15.024], [9.592, 6.914, 9.544], [5.97, 0.66, 12.421], [0.759, 0.724, 13.848], [5.325, 8.19, 12.366], [3.819, 5.83, 10.893], [3.002, 6.132, 15.222], [3.162, 3.407, 11.928], [6.573, 4.87, 8.621], [2.074, 9.091, 7.706], [9.258, 2.963, 12.33], [5.899, 0.887, 10.815], [1.956, 1.209, 12.864], [1.207, 9.818, 14.531], [8.816, 1.384, 12.274], [6.244, 4.941, 7.014], [4.938, 7.596, 7.056], [1.471, 7.997, 8.701], [6.199, 8.6, 7.328], [1.042, 6.544, 6.177], [1.518, 5.007, 5.893], [0.704, 3.779, 6.613], [9.804, 9.383, 20.427], [6.602, 10.154, 18.864], [6.459, 6.54, 22.789], [9.959, 4.017, 22.6], [6.442, 4.264, 20.445], [8.208, 5.424, 23.082], [8.204, 9.303, 24.535], [1.111, 0.833, 17.034], [6.458, 4.015, 22.598], [8.199, 5.318, 20.832], [2.958, 6.539, 22.791], [6.48, 7.232, 19.095], [4.708, 5.425, 23.081], [1.207, 0.177, 23.067], [8.211, 6.864, 24.602], [7.947, 2.793, 20.474], [9.957, 1.296, 22.781], [2.892, 10.25, 18.815], [8.211, 7.31, 17.174], [0.12, 6.728, 15.241], [5.048, 2.742, 20.506], [4.706, 9.304, 24.539], [4.708, 6.864, 24.605], [1.161, 2.488, 20.663], [6.455, 9.268, 22.586], [4.706, 4.051, 24.551], [9.958, 6.542, 22.78], [4.706, 1.609, 24.596], [9.958, 9.27, 22.584], [6.459, 8.014, 24.172], [4.43, 6.502, 19.289], [4.953, 10.476, 20.921], [2.958, 9.265, 22.585], [6.632, 0.616, 17.068], [9.988, 3.804, 20.305], [1.207, 4.987, 20.874], [5.776, 4.798, 18.609], [1.207, 5.425, 23.08], [9.958, 8.012, 24.167], [1.209, 4.051, 24.552], [1.207, 1.608, 24.598], [3.201, 4.895, 18.766], [2.958, 8.014, 24.172], [2.957, 1.291, 22.78], [8.039, 0.013, 20.972], [4.611, 3.174, 17.784], [9.958, 2.758, 24.18], [6.458, 2.757, 24.178], [6.421, 2.21, 18.362], [1.312, 1.123, 19.088], [8.206, 4.05, 24.554], [10.439, 2.718, 18.511], [2.956, 4.015, 22.596], [4.652, 5.249, 20.989], [4.72, 7.937, 20.762], [4.706, 0.175, 23.066], [1.203, 6.863, 24.602], [6.457, 1.292, 22.784], [6.507, 1.335, 20.215], [2.821, 3.745, 20.474], [8.207, 1.608, 24.6], [3.086, 9.15, 20.444], [1.229, 10.169, 20.863], [1.573, 8.343, 16.815], [2.578, 7.455, 19.554], [1.206, 9.303, 24.538], [8.563, 6.684, 19.154], [8.208, 0.178, 23.066], [10.151, 7.927, 18.984], [4.386, 7.582, 17.528], [6.472, 8.85, 20.499], [2.958, 2.757, 24.176], [9.99, 0.066, 18.899], [6.253, 7.471, 16.811], [8.53, 0.998, 16.451], [9.849, 5.2, 18.847], [6.177, 9.367, 16.192], [8.299, 7.996, 20.71], [4.065, 8.013, 13.326], [1.387, 6.182, 17.626], [9.845, 5.128, 14.384], [0.061, 4.08, 11.314], [9.656, 4.116, 16.036], [10.132, 2.233, 16.58], [3.282, 9.871, 16.48], [9.958, 9.207, 16.685], [4.588, 1.34, 12.989], [6.428, 6.976, 12.302], [2.976, 2.438, 18.789], [5.79, 6.215, 15.359], [0.432, 2.001, 14.771], [4.812, 1.366, 16.645], [4.381, 4.088, 16.042], [1.824, 7.394, 13.638]]}, "structure_after_r2SCAN": {"cell_angstrom": [10.5, 10.5, 30.0], "elements": "O O Si O Si O O O O O Si Si O O O O O O O Si O O Si O O O O O Si O O O O Si O Si O Si O O Si O O O Si O O O Si O Si Si Si Si Si O O O O O O O O O Si Si Si Si O Si O Si Hf O O O Hf Hf O O O O O O Hf Hf O O O O O O O O O O O O O O O Hf Hf O O Hf Hf O O Hf Hf O O O Hf O O Hf Hf Hf O Hf O O O O O Hf O O Hf Hf O Hf O O O O Hf Hf O O Hf Hf O Sn O O O O O Ac Sn Sn O Sn Ac Ac O O O O O O O Ac", "tags": "0001001101111000001110110011010100000101011001001011111111001111100000001122122121212221211112212222221121111222212211221121211222112111121211121111111111111111111111", "positions_angstrom": [[3.497, 2.172, 6.493], [4.709, 10.22, 8.82], [0.591, 2.062, 8.855], [7.555, 2.674, 9.559], [2.102, 1.363, 6.503], [1.678, 7.81, 5.395], [0.734, 2.399, 10.431], [4.735, 4.858, 13.205], [9.574, 1.588, 8.511], [8.64, 0.701, 10.807], [6.815, 4.034, 9.984], [7.848, 6.369, 11.813], [5.48, 3.776, 10.864], [1.025, 2.388, 5.838], [9.637, 4.157, 6.586], [4.038, 8.484, 6.047], [7.383, 0.137, 8.462], [5.687, 0.768, 6.653], [0.779, 4.825, 12.942], [4.311, 4.492, 11.716], [0.038, 5.721, 10.222], [10.448, 8.305, 9.128], [4.672, 1.008, 9.762], [7.71, 4.973, 10.957], [1.365, 6.654, 7.776], [8.922, 6.267, 8.207], [8.545, 7.357, 10.698], [2.319, 7.764, 10.059], [2.509, 8.99, 6.153], [9.769, 0.494, 13.051], [2.26, 10.498, 5.628], [3.308, 1.119, 10.554], [4.19, 7.248, 8.424], [8.236, 1.189, 9.33], [9.948, 6.637, 5.86], [6.011, 10.142, 7.794], [7.526, 5.428, 6.166], [3.859, 7.231, 10.028], [5.747, 3.474, 6.568], [6.092, 9.645, 12.716], [4.978, 2.168, 7.108], [4.756, 8.242, 10.894], [8.764, 6.047, 13.091], [4.911, 2.234, 8.751], [9.001, 5.64, 6.715], [7.26, 1.445, 12.956], [5.216, 6.1, 6.528], [1.629, 1.094, 8.052], [3.183, 1.767, 12.034], [0.963, 3.523, 8.215], [4.702, 5.111, 14.854], [9.603, 6.902, 9.548], [5.936, 0.709, 12.398], [0.769, 0.663, 13.669], [5.362, 8.221, 12.43], [3.82, 5.79, 10.827], [3.235, 5.735, 15.147], [3.103, 3.387, 11.84], [6.573, 4.87, 8.621], [2.074, 9.091, 7.706], [9.204, 3.012, 12.248], [5.898, 0.902, 10.792], [1.885, 1.063, 12.576], [1.155, 9.705, 14.239], [8.747, 1.444, 12.258], [6.244, 4.941, 7.014], [4.938, 7.596, 7.056], [1.471, 7.997, 8.701], [6.199, 8.6, 7.328], [1.042, 6.544, 6.177], [1.518, 5.007, 5.893], [0.704, 3.779, 6.613], [10.261, 9.128, 20.076], [7.047, 9.906, 18.527], [6.92, 6.303, 22.438], [10.42, 3.78, 22.248], [6.91, 4.044, 20.096], [8.67, 5.188, 22.73], [8.666, 9.067, 24.184], [1.437, 0.625, 16.693], [6.92, 3.778, 22.246], [8.654, 5.094, 20.496], [3.42, 6.302, 22.44], [6.884, 7.002, 18.803], [5.17, 5.188, 22.73], [1.668, -0.06, 22.716], [8.673, 6.628, 24.25], [8.416, 2.562, 20.133], [10.419, 1.059, 22.43], [3.277, 9.976, 18.406], [8.51, 7.082, 16.832], [0.27, 6.333, 15.268], [5.514, 2.517, 20.088], [5.167, 9.068, 24.188], [5.17, 6.627, 24.253], [1.57, 2.246, 20.305], [6.917, 9.031, 22.235], [5.168, 3.814, 24.199], [10.42, 6.305, 22.428], [5.168, 1.372, 24.245], [10.42, 9.034, 22.233], [6.921, 7.777, 23.821], [4.865, 6.275, 19.018], [5.409, 10.263, 20.567], [3.42, 9.028, 22.234], [6.996, 0.353, 16.73], [10.412, 3.582, 19.961], [1.656, 4.754, 20.512], [6.264, 4.582, 18.274], [1.669, 5.188, 22.729], [10.42, 7.776, 23.815], [1.67, 3.814, 24.201], [1.669, 1.371, 24.247], [3.689, 4.621, 18.475], [3.42, 7.777, 23.821], [3.419, 1.055, 22.429], [8.495, -0.228, 20.629], [5.073, 2.927, 17.521], [10.42, 2.521, 23.828], [6.919, 2.52, 23.826], [6.917, 1.962, 18.009], [1.745, 0.88, 18.702], [8.668, 3.814, 24.203], [10.849, 2.514, 18.178], [3.418, 3.778, 22.245], [5.142, 5.015, 20.668], [5.154, 7.731, 20.456], [5.168, -0.061, 22.714], [1.665, 6.627, 24.25], [6.919, 1.055, 22.432], [6.99, 1.097, 19.85], [3.238, 3.475, 20.136], [8.669, 1.372, 24.249], [3.539, 8.957, 20.078], [1.685, 9.939, 20.515], [1.997, 8.065, 16.158], [3.005, 7.228, 19.3], [1.668, 9.066, 24.187], [8.976, 6.451, 18.775], [8.669, -0.058, 22.715], [10.582, 7.684, 18.604], [4.723, 7.322, 17.262], [6.917, 8.612, 20.166], [3.419, 2.521, 23.824], [10.39, -0.156, 18.593], [6.56, 7.241, 16.518], [8.891, 0.662, 16.121], [10.243, 4.963, 18.484], [6.462, 9.12, 15.875], [8.748, 7.757, 20.345], [4.198, 8.08, 13.514], [1.864, 5.999, 17.397], [9.798, 4.917, 14.348], [0.098, 4.056, 11.281], [9.295, 3.652, 15.708], [10.35, 2.027, 16.326], [3.653, 9.72, 15.973], [10.306, 8.98, 16.373], [4.511, 1.336, 12.921], [6.485, 7.05, 12.321], [3.407, 2.166, 18.473], [6.054, 5.997, 15.092], [0.735, 2.012, 14.564], [5.213, 1.145, 16.354], [4.822, 3.777, 15.764], [1.966, 7.171, 13.711]]}, "run_times": ["melt and quench of 2 cells with the learned potential PET-MAD, 64 runs (166 atoms): 2,729 to 7,114 s each on 4 vCPUs (AMD EPYC, Intel Xeon).", "r²SCAN relaxation, 127 runs (166 atoms): 375 to 3,554 s each on 16 vCPUs (AMD EPYC, Intel Xeon).", "HSE06 single point, 3 runs (166 atoms): 745 to 1,917 s each on 16 vCPUs (AMD EPYC, Intel Xeon)."]}